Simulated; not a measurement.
{"formula": "Y3Rh2Ir7", "space_group": "R-3m", "property": "optical response and colour of a metal", "method": {"name": "r²SCAN", "program": "dft", "known_error": "In our tests on 21 metals, its reflectance near 633 nm missed the measured one by 4 percentage points in the median, but by 19 to 28 in copper, TiN and AuAl₂, and in an earlier test by 38 in VN."}, "notes": ["The spectrum is that of independent particles, without local fields or spin–orbit coupling. The free electrons' damping isn't calculated, but taken as 0.1 eV. The transitions between bands are smeared by 0.1 eV, and their lifetimes, which would smooth peaks and dips, are left out.", "A reflectance is a flat surface's at normal incidence, and the colour is that of its mirror reflection in daylight. They and ε are means over polarisations. The film is free-standing and has that mean ε, and the sunlight is AM1.5G. The sphere is far smaller than the wavelength, and a value for a range is a mean over photon energy.", "The lowest plasmon is taken as the first energy at which ε₁ rises through zero with an ε₂ under 2, or under 5 if that zero is sharp."], "values": {"unscreened_plasma_energy_of_free_electrons_eV": 3.37, "polarisation_of_plasmon_and_onset": "none, as they are those of the mean ε", "lowest_plasmon_eV": null, "interband_onset_eV": null, "reflectance_percent": {"450 nm": 58, "550 nm": 65, "633 nm": 65, "650 nm": 65}, "permittivity_at_633_nm": {"ε1": -7.9, "ε2": 30}, "interband_ε2": {"0.5 eV": 99, "0.75 eV": 61, "1 eV": 55, "1.25 eV": 55, "1.5 eV": 47, "2 eV": 29, "3 eV": 19, "5 eV": 6.6}, "plasmonic_quality_−ε1/ε2_at_633_nm": 0.27, "colour_CIELAB": {"L*": 84, "a*": -2, "b*": 5, "C*": 6}, "sunlight_absorbed_by_an_opaque_piece_percent": 34, "daylight_through_a_10_nm_film_percent": 15, "width_of_hyperbolic_range_eV": 0.0, "absorption_of_a_small_sphere_in_water_um2_per_um3": {"400 to 700 nm": 11, "700 to 1350 nm": 3.1}, "mean_interband_ε2_from_800_to_2500_nm": 59}, "structure": {"cell": {"a": 5.259, "c": 26.166}, "sites": [["Y", "3a", 0, 0, 0], ["Y", "6c", 0, 0, 0.1393], ["Rh", "6c", 0, 0, 0.3328], ["Ir", "3b", 0, 0, 0.5], ["Ir", "18h", 0.167, 0.833, 0.2513]], "relaxed_in": "r²SCAN", "starting_structure": "a guess, made by putting other elements into another crystal's structure, and relaxing or resizing it with learned potentials"}, "ground_state": {"method": "r²SCAN", "program": "dft", "energy_above_hull_meV_per_atom": 0, "magnetic_order": "none"}, "notes_on_the_results": {"notes": ["The mean ε₁ first rises through zero at 0.85 eV, but with an ε₂ of 57 that is too damped to count as a plasmon. The mean ε has no plasmon up to 24 eV.", "The mean ε₂ of the transitions between bands is already over 1 at 0.3 eV, the lowest energy that is looked at, so no onset is given.", "At 633 nm, by axis, ε is −2.3 + 29i across c and −19 + 31i along c. Depending on the polarisation, it reflects 61% across c and 73% along c, a contrast of 12 points.", "The absorption of a small sphere of it in water has no strong, clear peak between 0.5 and 5 eV, but rises to 81 μm² per μm³ by 5 eV. The sphere's plasmon needs ε₁ near −3.5 and a small ε₂.", "From 1.07 eV to 1.31 eV, ε₁ is negative for one polarisation and positive for another, and that is the widest of several such stretches. But to count as hyperbolic it has to be larger in size than ε₂ in both, and no such range is 0.05 eV wide. Within that stretch it comes nearest at 1.20 eV, where ε is −5.3 + 50i across c and 18 + 70i along c."]}, "run_times": {"this_property": ["r²SCAN single point with independent-particle optics (12 atoms, 256 k-points, 217 bands, k·p interpolation between the k-points): 2.6 min on 4 vCPUs (AMD EPYC)."]}}